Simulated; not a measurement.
{"formula": "KSrCoH6", "space_group": "F-43m", "property": "point defect", "of": {"defect": "Ba on K's site"}, "method": {"name": "HSE06 supercell at one k-point, with the atoms held where r²SCAN left them after a search in PBEsol, and corrected for its size", "program": "VASP 6.6.1, with our DFT code for the band gap and the permittivities, and pydefect 0.10.1 for the correction"}, "notes": ["Charges from +1 to −1 were calculated, in a supercell of 72 atoms whose images lie 10.7 Å apart. There, at one mean-value k-point, away from Γ, VASP relaxed ten defect structures with PBEsol, and then, with r²SCAN, the best at each charge that the defect held. A relaxation stops, often at its first step in the second functional, once it is predicted to gain under 4 meV more in the first or 8 meV in the second, and that gain is counted. One that runs out of steps may have up to 50 meV left. The size correction (after Kumagai and Oba) uses a static permittivity of 7.7.", "Only the nearest neighbours are listed, so longer bonds may be left out.", "HSE06 may make the gap of a non-magnetic compound of Co far too wide, as it does pyrite's by over 1 eV, so levels may lie nearer one edge or both than is given.", "The remaining notes are on the crystal's structure and ground state.", "The gap in r²SCAN is typically 20 to 30% too narrow, by our tests."], "caution": "Some of these results are doubtful; see the notes after them.", "values": {"host_band_gap_eV": 4.38, "stable_charges": [1, 0], "transition_levels": [{"charges": "+1/0", "above_valence_band_eV": null, "below_conduction_band_eV": null}]}, "structure": {"cell": {"a": 7.536}, "sites": [["K", "4a", 0, 0, 0], ["Sr", "4b", 0.5, 0.5, 0.5], ["Co", "4c", 0.25, 0.25, 0.25], ["H", "24g", 0.0448, 0.25, 0.25]], "relaxed_in": "r²SCAN", "starting_structure": "a calculated one, made by putting other elements into a structure from the Materials Project or the Crystallography Open Database and relaxing it with the learned potential PET-OMat"}, "ground_state": {"method": "r²SCAN", "program": "our DFT code", "energy_above_hull_meV_per_atom": 0, "magnetic_order": "none"}, "notes_on_the_results": {"notes": ["VASP then ran HSE06 on two of the defect's structures and on the perfect cell, with the atoms held. Those are the states that were stable in r²SCAN or might become so, and the hybrid hasn't tested any other charge. The valence-band top is the perfect cell's highest level, moved by r²SCAN's step from its k-point to the true top, and the gap of 4.4 eV is HSE06's by our DFT code.", "A carrier is widely spread in the hybrid. In so small a cell its exchange with itself and the size correction then make its level too deep, so that isn't settled.", "As the Fermi level rises through the gap, the defect's charge goes from +1 to 0. (+1/0) isn't settled, and came out 4.15 eV above the valence-band top and 0.23 eV below the conduction-band bottom. No negative state was found to be stable in the gap.", "Counting from the valence-band top, the study from r²SCAN's energies, in the same gap, has (+1/0) shallow, about 0.2 eV from the conduction-band bottom by a hydrogen-like model.", "At a charge of +1, it has 12 H at 2.69 Å and 4 Co at 3.25 Å, where K had 12 H at 2.69 Å and 4 Co at 3.26 Å. At a charge of 0, with one unpaired electron and 75% of the atoms' spin on eight Co, it has 12 H at 2.68 Å and 4 Co at 3.23 Å, where K had 12 H at 2.69 Å and 4 Co at 3.26 Å.", "At a charge of 0 a carrier has a wide orbital, which in so small a cell gains up to 0.15 eV too much by exchange with itself, so it may be bound that much less.", "At a charge of −1 the extra electrons spread widely from each of the search's usual starting structures that settled in PBEsol, whose conduction band lies too low. So four distorted starting structures were relaxed again at a k-point where that band lies 0.22 eV higher. None gave a settled structure with those electrons localised in the gap. A DX centre isn't ruled out."], "on_the_method": {"known_error": "Twenty donors' levels were 0.13 eV from measured ones on average, but the eight deeper than 0.1 eV were 0.3 off and the worst 1.2."}}, "run_times": {"this_property": ["Our DFT code, r²SCAN single point (9 atoms, 5×5×5 k-mesh): 6 s on 4 vCPUs (Intel Xeon).", "Our DFT code, HSE06 single point with band energies (9 atoms, 5×5×5 k-mesh, bands at 2 k-points): 15 s on 16 vCPUs (Intel Xeon).", "Our DFT code, r²SCAN single point with band energies (9 atoms, 6×6×6 k-mesh, bands at 4 k-points): 9 s on 4 vCPUs (Intel Xeon).", "Our DFT code, r²SCAN DFPT Γ-point phonons, permittivity and Born charges with their ground state (9 atoms, 5×5×5 k-mesh, further k-points of its own for the field's response): 47 s on 4 vCPUs (Intel Xeon).", "pydefect, finite-size charge corrections, 10 runs: 1 to 2 s each on 4 vCPUs (AMD EPYC), summing to 19 s.", "Its runs, timed or not, include those on the perfect crystal, and the semilocal search for the defect's structures."]}}